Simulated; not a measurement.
{"formula": "Ti2WO6", "space_group": "P-31m", "property": "surface energy and work function", "of": {"face": "(1 0 -1 0)", "termination": "TiO2, with WO2 at 1.42 Å beneath it as cut"}, "method": {"name": "r²SCAN on a slab", "program": "dft", "known_error": "In our r²SCAN tests on four faces of Fe and Ni, work functions were 0.25 to 1.0 eV too low, and Fe's mean surface energy matched measurement; other magnets' are untested."}, "notes": ["The slab was started in the crystal's magnetic order, and no other was tried at the face.", "The surface stress is rough: in our test on one face of a metal, it went from 0.8 to 1.9 N/m with the mesh and the thickness.", "The moments are sizes, for each element's outermost atoms, however deep those lie. Each is within a sphere whose radius is about 0.4 of its atom's shortest bond, so a change in that bond at the face changes the value by that alone.", "The cut breaks 18.3 Ti–O (1.99 Å) bonds per nm², for the two new faces together.", "In r²SCAN+U (U = 1.4 eV on Ti and 3 eV on W) the crystal has a gap of 0.43 eV. Here it's relaxed and cut without the U, which our slabs keep only for closed shells, or for magnets with a clear gap. The slab's d or f electrons may still have settled in other orbitals than the crystal's, which isn't checked directly.", "The slab's atoms weren't shaken in DFT, so any distortion that orders the orbitals at the face may have been missed. In our tests with a U on six faces whose ions have a choice of orbitals, shaking lowered two surface energies, by 12 and 23%.", "The slab is bare and stoichiometric. A learned potential (PET-OMat) chose its cut and starting positions, from which r²SCAN relaxed it. A reconstruction may have been missed, and no other thickness was tried.", "The values leave out spin–orbit coupling.", "The remaining notes are on the crystal's structure and ground state.", "Without a U, r²SCAN can turn an insulating oxide or halide with moments into a metal.", "The magnetic orders were compared without spin–orbit coupling, which is strong on W, and can change which is lowest.", "r²SCAN can give a metal moments that are too large, or that the real one lacks, and can choose the wrong order."], "caution": "The crystal's structure or ground state is in some doubt; see the notes after the results.", "structure": {"cell": {"a": 4.975, "c": 4.392}, "sites": [["Ti", "2c", "1/3", "2/3", 0], ["W", "1b", 0, 0, 0.5], ["O", "6k", 0.3267, 0, 0.2444]], "relaxed_in": "r²SCAN", "starting_structure": "a calculated one from the Alexandria database", "slab": {"atoms": 27, "thickness_A": 12.9, "surface_cell": {"a": 4.39, "b": 4.97, "gamma": 90.0}}}, "values": {"surface_energy_J_per_m2": 1.49, "work_function_eV": 3.12, "tensile_surface_stress_averaged_over_directions_N_per_m": 0.2, "outer_atoms_move_out_from_slab_middle_A": {"Ti": -0.2, "O": -0.03}, "moment_within_spheres_of_topmost_atoms_μB": {"Ti": 0.61, "W": 0.3}, "their_moment_within_spheres_in_the_crystal_μB": {"Ti": 0.37, "W": 0.54}}, "ground_state": {"method": "r²SCAN", "program": "dft", "energy_above_hull_meV_per_atom": 102, "magnetic_order": "ferromagnetic"}, "notes_on_the_results": {"notes": ["The remaining notes are on the crystal's structure and ground state.", "The Ti and W ions lie on a symmetry axis and, by a rough count from the net moment, may have their d level partly filled, and no run started from a Jahn–Teller distortion that alternates from ion to ion. So r²SCAN could have missed a gap that needs such a distortion, or an order of the orbitals or charges."]}, "run_times": {"this_property": ["The learned potential PET-OMat, first guess at the structure, which DFT may not use (9 atoms): 8 s on 4 vCPUs (AMD EPYC).", "The learned potential PET-OMat, screening and relaxations of candidate slabs, 3 runs (at most 96 atoms): from 2.0 min (1 face) to 6.6 min (12 faces) on 16 vCPUs (AMD EPYC), summing to 11 min.", "r²SCAN relaxation in a fixed cell, 3 runs (spin-polarised, cell with vacuum): from 57 s (27 atoms, 72 k-points, 8 steps) to 3.2 min (54 atoms, 40 k-points, 10 steps) on 16 vCPUs (AMD EPYC), summing to 7.2 min.", "r²SCAN single point, 6 runs (spin-polarised): from 39 s (9 atoms, 2,178 k-points) to 1.9 min (54 atoms, 77 k-points, cell with vacuum) on 16 vCPUs (AMD EPYC), summing to 6.8 min.", "Together these used 6.6 vCPU-hours.", "These runs were for 3 cuts of its faces together."]}}